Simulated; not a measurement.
{"formula": "CaGaO(BO3)", "space_group": "Ccc2", "property": "point defect", "of": {"defect": "N on O's site", "site": ["O", "8d", 0.1971, 0.3641, 0.3229]}, "method": {"name": "r²SCAN supercell at one k-point, searched from several starting structures in PBEsol, relaxed in VASP, given its energies by single points in our DFT code, corrected for its size, and set against HSE06's band edges", "program": "VASP 6.6.1 for the supercells' structures, with our DFT code for their energies, our DFT code for the band edges and the permittivity, and pydefect 0.10.1 for the correction", "known_error": "Twenty-four acceptors' levels were 0.26 eV from measured ones on average, and mostly too deep; formation energies were 0.5 eV off for Schottky and Frenkel pairs, nearly all in halides, and a like calculation of neutral oxygen vacancies was 0.8 eV off. All those tests but the oxygen vacancies' had VASP's energies for the supercells, and not our DFT code's. The cells weren't relaxed again in our DFT code, which would usually change the energies only slightly. A capture's relaxation and emission peak are more sensitive to that."}, "notes": ["The remaining notes are on the crystal's structure and ground state.", "The gap in r²SCAN is typically 20 to 30% too narrow, by our tests."], "caution": "Some of these results are doubtful; see the notes after them.", "values": {"host_band_gap_eV": 5.86, "stable_charges": null, "transition_levels": [{"charges": "+3/+2", "above_valence_band_eV": null, "below_conduction_band_eV": null}, {"charges": "+2/+1", "above_valence_band_eV": null, "below_conduction_band_eV": null}, {"charges": "+1/0", "above_valence_band_eV": null, "below_conduction_band_eV": null}, {"charges": "0/-1", "above_valence_band_eV": 2.92, "below_conduction_band_eV": 2.93}], "formation_energy_with_fermi_level_at_valence_band_top_eV": {"+3": null, "+2": -0.24, "+1": null, "0": 2.78, "-1": 5.7}, "formation_energy_with_fermi_level_in_mid_gap_eV": 2.77, "growth_for_these_energies": {"favours_the_defect": "most", "chemical_potentials_from_elements_at_0_K_eV": {"N": -1.03, "O": -3.29}, "in_equilibrium_with": ["the phases into which the crystal would decompose, in its place", "N₂ gas at 1000 K and 1 bar", "solid Ga₂O₃ from the Materials Project", "solid GaN from the Materials Project"]}, "unpaired_electrons": {"+3": null, "+2": 1, "+1": 0, "0": 1, "-1": 0}, "capture_of_a_carrier": {"charge_before": 0, "captures": "electron", "zero_phonon_line_eV": 2.93, "relaxation_energy_eV": null, "mean_phonon_energy_meV": null, "huang_rhys_factor": null, "classical_barrier_to_nonradiative_capture_eV": null, "emission_peak_if_radiative_eV": null, "emission_width_at_300_K_eV": null}}, "structure": {"cell": {"a": 8.302, "b": 15.485, "c": 5.846}, "sites": [["Ca", "8d", 0.1421, 0.0909, 0], ["Ga", "8d", 0.0178, 0.2941, 0.2731], ["B", "8d", 0.24, 0.3917, 0.5401], ["O", "8d", 0.0368, 0.2288, 0.0182], ["O", "8d", 0.129, 0.0569, 0.5735], ["O", "8d", 0.1528, 0.3701, 0.7333], ["O", "8d", 0.1971, 0.3641, 0.3229]], "relaxed_in": "r²SCAN", "starting_structure": "a measured one from the Crystallography Open Database"}, "ground_state": {"method": "r²SCAN", "program": "our DFT code", "energy_above_hull_meV_per_atom": 10, "magnetic_order": "none"}, "notes_on_the_results": {"notes": ["Charges from +3 to −1 were calculated, in a supercell of 84 atoms whose images lie 10.2 Å apart. There, at one mean-value k-point, away from Γ, VASP relaxed 19 defect structures with PBEsol, and then, with r²SCAN, the best at each charge that the defect held. A relaxation stops, often at its first step in the second functional, once it is predicted to gain under 4 meV more in the first or 8 meV in the second, and that gain is counted. One that runs out of steps may have up to 50 meV left. The size correction (after Kumagai and Oba) uses a static permittivity of 5.7 to 8.0 by axis. Of three sites it is on the one that is lowest at a charge of −1, by 0.20 and 0.30 eV in PBEsol. Its other charges were started only there, and on another site its levels may differ. Of the four sites that O has, only three were calculated.", "Aligned by the mean electrostatic potential, HSE06's valence-band top lies 0.81 eV below r²SCAN's, and its conduction-band bottom 0.38 eV above r²SCAN's, whose gap is 4.66 eV with the supercell's settings. Unless it is said below, a deep level stays put while those edges move, so its depth changes by that edge's shift.", "The formation energies and levels are from single points in our DFT code with r²SCAN, at the same k-point, on the structures that VASP relaxed: the perfect cell's and the defect's at charges of +3, +2, +1, 0 and −1. The elements' energies are our DFT code's too, as the chemical potentials are. The structures, the spins, the orbitals that decide which states count and the relaxation that follows a capture are VASP's. So are r²SCAN's own gap and band edges above, and the energy by which the perfect crystal traps a carrier, which therefore compares only roughly with the energies here.", "At a charge of −1, it has 1 B at 1.40 Å and 1 Ga at 1.84 Å, where O had 1 B at 1.39 Å and 1 Ga at 1.86 Å. At a charge of 0, with one unpaired electron and 79% of the atoms' spin on one N, it has 1 B at 1.48 Å and 1 Ga at 1.91 Å, where O had 1 B at 1.39 Å and 1 Ga at 1.86 Å. At a charge of +2, with one unpaired electron and 89% of the atoms' spin on one O and one N, it has 1 O at 1.33 Å, 1 B at 1.50 Å and 1 Ga at 1.91 Å, where O had 1 B at 1.39 Å and 1 Ga at 1.86 Å, and one O atom has moved 2.5 Å towards the defect's site. At a charge of +3, it has 1 O at 1.23 Å, 1 B at 1.55 Å and 1 Ga at 2.02 Å, where O had 1 B at 1.39 Å and 1 Ga at 1.86 Å, and lies 0.5 Å off the site, and one O atom has moved 1.8 Å towards the defect's site.", "At a charge of +1 it or the atoms near it can rearrange, but the best such structure that was found misses being stable by 0.54 eV where it comes nearest: it has 1 O at 1.52 Å, 1 B at 1.53 Å and 1 Ga at 1.95 Å, where O had 1 B at 1.39 Å and 1 Ga at 1.86 Å, and lies 0.9 Å off the site, and one Ga atom has moved 0.9 Å off its site.", "These energies put the crystal 10 meV per atom above its competing phases of other formulas, which is within the functional's error, so it is taken as level with them, which narrows the chemical potentials' range or fixes them.", "At a charge of 0 the defect can capture an electron from the conduction-band bottom, which frees 2.93 eV. The energy that the atoms then give to phonons is too sensitive to the small forces that were left on the initial structure, so it isn't given, and nor is what follows from it. Any error in HSE06's gap passes into these energies.", "The closed shell at a charge of +1 came out unstable beside a stable open one, from whose structure it wasn't started. So a lower form or spin of it may have been missed, and its energy and levels aren't settled.", "These numbers aren't settled, and are only for information. With the Fermi level at the valence-band top, the formation energy came out at 1.81 eV at a charge of +1. Counted from the valence-band top, the runs put the level (+2/0) at 1.51 eV.", "N₂ and O₂ are taken as no richer than at 1000 K and 1 bar, and all else is at 0 K. With the Fermi level near enough to the valence-band top, or less than 0.16 eV below the conduction-band bottom, its energy may be below zero, and if so it would form until it had pushed the Fermi level back.", "The size correction reaches 2.0 eV, so the energy at a charge of +3 is less sure. By this method, the last hole at a charge of +3 is bound hardly more deeply, if at all, than one that traps itself in the perfect crystal, which gains 1.03 eV with its self-interaction avoided. So it may belong or pass to the host, and that charge may not be stable. Only the nearest neighbours are listed, so longer bonds may be left out. HSE06 often makes so wide a gap too narrow, by a few tenths of an eV or, in the widest, by over 2 eV, so levels may lie further from one edge or both than is given, and one just inside the true gap may be missed. The edges' error also passes into the formation energies of charged states, and of those with a shallow or localised carrier.", "At one or more charges, the potentials at the distant atoms, on which the correction for the supercell's size is aligned, disagree among themselves. So that correction is unusually uncertain there, and the values that it's likeliest to spoil aren't given.", "With two or more holes, this defect may have a lower structure than the search found, since the atoms around it can then bond or move in more ways than were tried. So the values that this is likeliest to change aren't given, and the others are for the structures that were found."]}, "run_times": {"this_property": ["Our DFT code, r²SCAN single point, 7 runs: from 9 s (28 atoms, 24 k-points) to 69 s (84 atoms, 1 k-point, spin-polarised) on 4 vCPUs (Intel Xeon), summing to 4.2 min.", "Our DFT code, HSE06 single point with band energies (28 atoms, 24 k-points, bands at 1 k-point): 1.7 min on 16 vCPUs (AMD EPYC).", "Our DFT code, r²SCAN single point with band energies (28 atoms, 48 k-points, bands at 4 k-points): 30 s on 4 vCPUs (AMD EPYC).", "Our DFT code, r²SCAN DFPT Γ-point phonons, permittivity and Born charges with their ground state (28 atoms, 24 k-points, further k-points of its own for the field's response): 82 s on 16 vCPUs (AMD EPYC).", "pydefect, finite-size charge corrections, 24 runs: 2 to 3 s each on 4 vCPUs (AMD EPYC), summing to 63 s.", "Its runs, timed or not, include those on the perfect crystal, and any on an element, but not those behind its hull of competing phases."]}}